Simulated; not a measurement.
{"formula": "MnScInF6", "space_group": "P312", "property": "band gap and magnetic moments under pressure", "method": {"name": "r²SCAN+U (U = 1.7 eV on Mn), from cells of slightly less and more volume with the shape and atoms relaxed, at 0 K", "program": "dft", "known_error": "In our tests of r²SCAN on nine mostly stiff crystals without moments, the gap's dE/d ln V was on average 1.0 eV from the measured one and its dE/dP 7 meV per GPa, though a soft crystal's error per GPa can be many times that, and those tests say nothing of a magnet's slopes."}, "notes": ["The remaining notes are on the crystal's structure and ground state.", "In our tests on five chlorides and bromides, the gap in r²SCAN with a U was up to 1.5 eV too narrow. We have tested no fluoride, whose gap may be several eV too narrow.", "r²SCAN+U can choose the wrong magnetic order, or give one to a crystal that really has none."], "caution": "Some of these results are doubtful; see the notes after them.", "values": {"gap_slope_with_pressure_meV_per_GPa": -179, "gap_slope_with_log_volume_eV": 4.71, "least_direct_gap_slope_with_log_volume_eV": null, "log_moment_slope_with_log_volume": 0.0, "hydrostatic_bulk_modulus_GPa": 26.3}, "structure": {"cell": {"a": 5.631, "c": 5.71}, "sites": [["Mn", "1a", 0, 0, 0], ["Sc", "1c", "1/3", "2/3", 0], ["In", "1f", "2/3", "1/3", 0.5], ["F", "6l", 0.0556, 0.3468, 0.1943]], "relaxed_in": "r²SCAN+U (U = 1.7 eV on Mn)", "starting_structure": "a calculated one from the Alexandria database"}, "ground_state": {"method": "r²SCAN+U", "program": "dft", "energy_above_hull_meV_per_atom": 69, "band_gap_eV": 3.91, "magnetic_order": "ferromagnetic", "kind_of_order_is_decided_in_this_method": false}, "notes_on_the_results": {"notes": ["With 2% less and more volume (steps of 0.02 in ln V), and the shape and atoms relaxed, in the same magnetic order, the pressure changes by +0.54 and −0.51 GPa, which is a bulk modulus of 26.3 GPa. Each 1% of volume changes a by 0.05% and c by 0.91%.", "The r²SCAN+U gap changes by −102 meV when squeezed and by +87 meV when stretched, so dE/d ln V is 4.71 eV and dE/dP is −178.8 meV per GPa.", "The least direct gap changes by −120 meV when squeezed and by +3 meV when stretched. Those make no single slope. The squeezed side alone gives a dE/d ln V of 5.98 eV and the stretched side 0.15, and neither counts as a result.", "The integral of the spin density's size, which is 0.56 μB per atom, changes by 0.00% when squeezed and by 0.00% when stretched, so d ln m/d ln V is 0.00. The net moment doesn't change.", "The remaining notes are on the crystal's structure and ground state.", "The magnetic order is undecided, since the lowest states are too close to rank with confidence.", "The gap depends on the order: in r²SCAN+U and on the same k-points, another state, with opposed spins and no net moment, has a gap that is 0.26 eV wider."]}, "run_times": {"this_property": ["r²SCAN+U relaxation in a fixed cell, 7 runs (9 atoms, 7×7×7 k-mesh, spin-polarised): from 8 s (1 step) to 23 s (4 steps) on 16 vCPUs, summing to 95 s.", "r²SCAN+U single point with band energies, 3 runs (9 atoms, 7×7×7 k-mesh, spin-polarised): from 6 s to 16 s (both of those: bands at 42 k-points) on 16 vCPUs, summing to 31 s.", "Together these used 34 vCPU-minutes."]}}